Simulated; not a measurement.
{"formula": "La5RuBi2", "space_group": "Pnma", "property": "electric field gradients and quadrupole couplings", "method": {"name": "r²SCAN+rVV10", "program": "dft", "known_error": "In our tests on 74 crystals, 83 quadrupole couplings of various elements lay typically 10% from the measured ones, and within 25% four times in five, though small ones can be far off."}, "notes": ["The gradients are for atoms at rest. Vzz is the tensor's principal value of largest size. A coupling is the size of eQVzz/h, for the isotope's tabulated quadrupole moment Q (Stone, IAEA, INDC(NDS)-0833, 2021, and for Bi arXiv:2503.19488). A site's number counts its element's sites in the structure's order. The gradients are calculated with harder PAW data than usual, which can change the gradients at elements other than Bi by about a tenth.", "Spin–orbit coupling is left out, which can move the gradients at and beside Bi. In our tests it moved some heavy elements' by next to nothing, and Bi's in Bi₂Se₃ by over half."], "caution": "Some of these results are doubtful; see the notes after them.", "values": {"sites": {"La1": {"Vzz_1e21_V_per_m2": 12.5, "asymmetry": 0.59, "isotope": "139La", "quadrupole_coupling_size_MHz": 62.4, "highest_NQR_line_MHz": 12.9}, "La2": {"Vzz_1e21_V_per_m2": 5.49, "asymmetry": 0.71, "isotope": "139La", "quadrupole_coupling_size_MHz": 27.3, "highest_NQR_line_MHz": 5.54}, "La3": {"Vzz_1e21_V_per_m2": 8.73, "asymmetry": 0.21, "isotope": "139La", "quadrupole_coupling_size_MHz": 43.5, "highest_NQR_line_MHz": 9.27}, "La4": {"Vzz_1e21_V_per_m2": -7.36, "asymmetry": 0.86, "isotope": "139La", "quadrupole_coupling_size_MHz": 36.6, "highest_NQR_line_MHz": 7.22}, "Ru": {"Vzz_1e21_V_per_m2": -8.64, "asymmetry": 0.2, "isotope": "101Ru", "quadrupole_coupling_size_MHz": 96.1, "highest_NQR_line_MHz": 28.6}, "Bi": {"Vzz_1e21_V_per_m2": -12.5, "asymmetry": 0.45, "Vzz_axis": "at 44° to its shortest bond (to La)", "isotope": "209Bi", "quadrupole_coupling_size_MHz": 127, "highest_NQR_line_MHz": 20.8}}}, "structure": {"cell": {"a": 12.963, "b": 9.269, "c": 8.448}, "sites": [["La", "4c", 0.0036, 0.25, 0.0428], ["La", "4c", 0.1949, 0.25, 0.6156], ["La", "4c", 0.3029, 0.25, 0.1438], ["La", "8d", 0.0617, 0.5331, 0.3154], ["Ru", "4c", 0.0136, 0.25, 0.4242], ["Bi", "8d", 0.1741, 0.0075, 0.9192]], "relaxed_in": "r²SCAN+rVV10", "starting_structure": "a calculated one from the Alexandria database"}, "ground_state": {"method": "r²SCAN+rVV10", "program": "dft", "energy_above_hull_meV_per_atom": 0, "magnetic_order": "none"}, "notes_on_the_results": {"notes": ["By Löwdin's projections, Bi's p orbital along the axis of Vzz holds 1.26 electrons, and the two across it 1.26 each on average. These counts move charge from anions to cations, so they compare only between sites with like neighbours, and to about 0.03 electron. In our tests an imbalance of under 0.2 electron followed the gradient poorly.", "At La1, La2, La3, La4 and Ru, a coarser mesh of k-points may change the gradient by up to a quarter, or by 0.04 × 10²¹ V/m² where it is small.", "Where the asymmetry is near 1, Vzz's sign and axis say little."]}, "run_times": {"this_property": ["r²SCAN+rVV10 single point with electric field gradients, 2 runs (32 atoms, 800 eV cutoff): 3.8 min (72 k-points) and 4.3 min (96 k-points) on 16 vCPUs (Intel Xeon).", "r²SCAN+rVV10 single point (32 atoms, 96 k-points): 2.1 min on 16 vCPUs (Intel Xeon).", "Together these used 2.7 vCPU-hours."]}}